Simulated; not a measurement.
{"formula": "LiTl3Ga2I6", "space_group": "C2/m", "property": "Bader charges", "method": {"name": "r²SCAN+rVV10, with Bader's analysis of the density", "program": "our DFT code", "known_error": "In our tests on over 100 crystals, our DFT code's and VASP's mean charges of an element differed by 0.01 e in the median, and by about 0.3 e at most, in perchlorates, where our DFT code's match a calculation with all the electrons."}, "notes": ["A Bader charge is not an oxidation state: in a salt it's usually smaller, and in an alloy it also counts how the atoms share the space.", "Our own script averages the atoms' charges, and gives any maximum of the density on a bond between two like atoms of a non-metal or metalloid to those atoms.", "The values leave out spin–orbit coupling.", "The remaining notes are on the crystal's structure and ground state.", "Without spin–orbit coupling, the gap in r²SCAN+rVV10 of a halide of Tl or Pb is typically about 10% too narrow.", "With spin–orbit coupling a gap in r²SCAN+rVV10 is usually too narrow, so it needn't be nearer the real one than the gap without."], "structure": {"cell": {"a": 8.098, "b": 13.799, "c": 8.292, "beta": 108.64}, "sites": [["Li", "2a", 0, 0, 0], ["Tl", "2d", 0, 0.5, 0.5], ["Tl", "4h", 0, 0.1752, 0.5], ["Ga", "4g", 0, 0.3354, 0], ["I", "4i", 0.2388, 0, 0.7651], ["I", "8j", 0.2273, 0.1573, 0.2149]], "relaxed_in": "r²SCAN+rVV10", "starting_structure": "a calculated one from the Alexandria database"}, "values": {"mean_charges_e": {"Li": 0.92, "Tl": 0.57, "Ga": 0.56, "I": -0.63}, "mean_basin_volumes_Å3": {"Li": 4.5, "Tl": 33.3, "Ga": 24.5, "I": 47.6}}, "ground_state": {"method": "r²SCAN+rVV10", "program": "our DFT code", "energy_above_hull_meV_per_atom": 80, "magnetic_order": "none"}, "run_times": {"this_property": ["Our DFT code, r²SCAN+rVV10 single point with Bader charges (12 atoms, 100 k-points): 37 s on 16 vCPUs (Intel Xeon)."]}}